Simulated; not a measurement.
{"formula": "Al2SiO5", "space_group": "Pm", "property": "effective masses", "method": {"name": "r²SCAN without spin–orbit coupling or phonons, as the bare bands' conductivity masses, averaged over each edge's carriers at 300 K", "program": "The DFT code and BoltzTraP2 26.3.1", "known_error": "We have no test on bands as narrow as its holes', whose masses depend strongly on the functional, and whose real carriers often hop as small polarons, while in our tests the electrons' masses of 12 semiconductors were 8% off HSE06's."}, "notes": ["A carrier's mass is the harmonic mean over directions.", "The distance to the next band is the least at one k-point, among the states within 0.1 eV of the edge.", "A density-of-states mass gives the effective density of states at 300 K, and can lie under the conductivity mass where a band isn't parabolic.", "Values are capped at 50 mₑ. A heavier mass is only rough, and the interpolation's noise can make it far too light.", "The remaining notes are on the crystal's structure and ground state.", "The gap in r²SCAN is typically 20 to 30% too narrow, by our tests."], "caution": "The crystal's structure or ground state is in some doubt; see the notes after the results.", "values": {"electron_mass_mₑ": 0.46, "electron_masses_by_direction_mₑ": {"at 2° from a": 0.46, "across that direction": 0.45}, "electron_density_of_states_mass_mₑ": 0.45, "effective_density_of_conduction_states_at_300_K_per_cm3": 7.6e+18, "conduction_bottom_at": "Γ", "distance_to_the_next_conduction_band_eV": 1.3, "hole_mass_mₑ": 13, "hole_masses_by_direction_mₑ": {"along b": 4.5, "along c": "over 50", "normal to the bc plane": "over 50"}, "hole_density_of_states_mass_mₑ": 7.8, "effective_density_of_valence_states_at_300_K_per_cm3": 5.4e+20, "valence_top_at": "Γ", "distance_to_the_next_valence_band_eV": 0.09}, "structure": {"cell": {"a": 11.058, "b": 5.648, "c": 11.067, "beta": 92.8}, "sites": [["Al", "1a", 0, 0, 0], ["Al", "1a", 0.0051, 0, 0.4866], ["Al", "1a", 0.1774, 0, 0.3045], ["Al", "1a", 0.4906, 0, 0.9949], ["Al", "1a", 0.8206, 0, 0.8177], ["Al", "1b", 0.1989, 0.5, 0.793], ["Al", "1b", 0.5192, 0.5, 0.6207], ["Al", "1b", 0.677, 0.5, 0.3057], ["Al", "2c", 0.2494, 0.2522, 0.0542], ["Al", "2c", 0.2638, 0.2496, 0.5487], ["Al", "2c", 0.749, 0.2432, 0.0605], ["Al", "2c", 0.7689, 0.2519, 0.5613], ["Si", "1a", 0.3092, 0, 0.8061], ["Si", "1a", 0.5237, 0, 0.5016], ["Si", "1a", 0.7005, 0, 0.3151], ["Si", "1b", 0.009, 0.5, 0.1158], ["Si", "1b", 0.0154, 0.5, 0.608], ["Si", "1b", 0.2011, 0.5, 0.2987], ["Si", "1b", 0.4985, 0.5, 0.1124], ["Si", "1b", 0.7054, 0.5, 0.8084], ["O", "1a", 0.0267, 0, 0.3341], ["O", "1a", 0.1583, 0, 0.5456], ["O", "1a", 0.2398, 0, 0.1608], ["O", "1a", 0.244, 0, 0.9386], ["O", "1a", 0.3816, 0, 0.5331], ["O", "1a", 0.451, 0, 0.8413], ["O", "1a", 0.5598, 0, 0.3586], ["O", "1a", 0.6385, 0, 0.047], ["O", "1a", 0.774, 0, 0.6659], ["O", "1a", 0.7768, 0, 0.4455], ["O", "1a", 0.8579, 0, 0.0645], ["O", "1a", 0.9723, 0, 0.8484], ["O", "1b", 0.0456, 0.5, 0.7503], ["O", "1b", 0.0559, 0.5, 0.2591], ["O", "1b", 0.1497, 0.5, 0.5503], ["O", "1b", 0.2426, 0.5, 0.9449], ["O", "1b", 0.2614, 0.5, 0.1676], ["O", "1b", 0.3715, 0.5, 0.5597], ["O", "1b", 0.5242, 0.5, 0.2565], ["O", "1b", 0.5631, 0.5, 0.7737], ["O", "1b", 0.636, 0.5, 0.0555], ["O", "1b", 0.7433, 0.5, 0.4515], ["O", "1b", 0.7708, 0.5, 0.6762], ["O", "1b", 0.8628, 0.5, 0.0874], ["O", "2c", 0.0703, 0.2656, 0.056], ["O", "2c", 0.2437, 0.2642, 0.3722], ["O", "2c", 0.2674, 0.2377, 0.7291], ["O", "2c", 0.4266, 0.2613, 0.0599], ["O", "2c", 0.5872, 0.2377, 0.5604], ["O", "2c", 0.7315, 0.2353, 0.2391], ["O", "2c", 0.7533, 0.2647, 0.8839], ["O", "2c", 0.942, 0.265, 0.5545]], "relaxed_in": "r²SCAN", "starting_structure": "a calculated one from the Alexandria database"}, "ground_state": {"method": "r²SCAN", "program": "dft", "energy_above_hull_meV_per_atom": 57, "magnetic_order": "none"}, "notes_on_the_results": {"notes": ["Holes, whose edge lies at Γ: 4.48 mₑ along b, 61 along c and 6900 normal to the bc plane, with a harmonic mean of 12.5. Their density-of-states mass, with all bands and valleys, is 7.75 mₑ. At the edge's own wavevector, the next band lies 0.14 eV lower. Among the states within 0.1 eV of the edge, that vertical distance falls to about 0.09 eV.", "The remaining notes are on the crystal's structure and ground state.", "The crystal lies 57 meV per atom above another structure of this formula, a measured one (COD 9001836) in space group P-1."]}, "run_times": {"this_property": ["r²SCAN single point with band energies, 7 runs (64 atoms, 12 k-points): from 12 s (bands at 1 k-point) to 4.1 min (bands at 320 k-points) on 16 vCPUs (AMD EPYC), summing to 12 min.", "BoltzTraP2, band interpolation and Boltzmann transport (64 atoms, 5 bands, 315 irreducible k-points): 8 s on 4 vCPUs (AMD EPYC).", "Together these used 3.3 vCPU-hours."]}}